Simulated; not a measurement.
{"formula": "Na3SrB5O10", "space_group": "P-1", "property": "spin–orbit splittings at the band edges", "method": {"name": "r²SCAN with spin–orbit coupling", "program": "dft", "known_error": "In our tests on 11 semiconductors with no atom heavier than tellurium, r²SCAN's split-off energies were typically 5% under the measured ones (in Carrier and Wei, arXiv:cond-mat/0403409), while its gaps are usually too narrow, and its spin splittings have had only one test against measurement (Sakano et al., arXiv:1205.3005)."}, "notes": ["The bands, and so the gap, were made self-consistent with spin–orbit coupling, with no atom moved.", "The crystal has an inversion, which with time reversal keeps every level twofold, so no band's spins are split.", "Coordinates of k are in the reciprocal axes of the conventional cell.", "The remaining notes are on the crystal's structure and ground state.", "The gap in r²SCAN is typically 20 to 30% too narrow, by our tests."], "structure": {"cell": {"a": 7.265, "b": 7.565, "c": 9.702, "alpha": 80.89, "beta": 70.58, "gamma": 61.78}, "sites": [["Na", "2i", 0.1526, 0.4959, 0.3359], ["Na", "2i", 0.2058, 0.2822, 0.9479], ["Na", "2i", 0.2777, 0.0161, 0.6147], ["Sr", "2i", 0.213, 0.9475, 0.2751], ["B", "2i", 0.139, 0.6763, 0.5802], ["B", "2i", 0.1603, 0.7496, 0.046], ["B", "2i", 0.3032, 0.6261, 0.7865], ["B", "2i", 0.3874, 0.335, 0.636], ["B", "2i", 0.4919, 0.7713, 0.8774], ["O", "2i", 0.0127, 0.7944, 0.4981], ["O", "2i", 0.0212, 0.7781, 0.1799], ["O", "2i", 0.1579, 0.6512, 0.9376], ["O", "2i", 0.1708, 0.7504, 0.6876], ["O", "2i", 0.2341, 0.4675, 0.564], ["O", "2i", 0.3205, 0.8195, 0.0108], ["O", "2i", 0.3348, 0.1995, 0.1427], ["O", "2i", 0.4091, 0.4122, 0.7479], ["O", "2i", 0.4706, 0.6883, 0.7697], ["O", "2i", 0.4945, 0.8573, 0.3959]], "relaxed_in": "r²SCAN", "starting_structure": "a measured one from the Crystallography Open Database"}, "values": {"r²SCAN_gap_without_the_coupling_eV": 5.25, "r²SCAN_gap_with_the_coupling_eV": 5.25, "valence_top_at": "zone-boundary point k = (0, 0.5, 0.5)", "conduction_bottom_at": "Γ", "valence_spin_splitting_meV": 0, "valence_spin_splitting_coefficient_α_eV_Å": 0, "conduction_spin_splitting_meV": 0, "conduction_spin_splitting_coefficient_α_eV_Å": 0}, "ground_state": {"method": "r²SCAN", "program": "dft", "energy_above_hull_meV_per_atom": 0, "magnetic_order": "none"}, "notes_on_the_results": {"notes": ["Without the coupling, neither edge is a threefold level that lies clear of the other bands, so no split-off energy is given."]}, "run_times": {"this_property": ["r²SCAN+SOC single point with band energies (38 atoms, 24 k-points, with a search for the band edges over many further k-points): 34 s on 16 vCPUs (AMD EPYC)."]}}